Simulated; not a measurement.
{"material": "amorphous Nb₀.₇Mg₀.₃O₂.₀₅ on monolayer MoS₂", "family": "amorphous insulators on monolayer channels", "design": {"channel": "MoS2", "host": "Nb", "guest": "Mg", "share": 0.3, "nitrogen": 0}, "what": "one periodic stack of amorphous Nb₀.₇Mg₀.₃O₂.₀₅ and monolayer MoS₂, with two interfaces", "formula": "Mg11Mo12Nb26H8O80S24", "method": "A stack is periodic, with one perfect trigonal prismatic sheet of 12 formula units between the two faces of a film of the insulator. The film was melted and quenched alone by the learned potential PET-MAD, with every mass set to 25 u, and four hydrogens on each face, which extra anions balance (two H₂O in an oxide). Restraints kept it within 21 Å, the anions apart, and each hydrogen on an anion near its face. That potential, with D3's dispersion, laid the sheet on the film and set the stack's height. Then r²SCAN+rVV10 relaxed its atoms for up to about eight steps at Γ, and r²SCAN at one other k-point lined up the sheet and the film's middle by the potentials at their atoms. The insulator's edges are medians over 6 cells of the glass alone, which PET-MAD quenched and r²SCAN relaxed. They are from PBE0 with 1/ε∞ of exact exchange, in one snapshot of PET-MAD's zero-point and 300 K vibrations. The sheet is cut from the 2H crystal, as r²SCAN+rVV10 relaxes that. Its edges are the free sheet's in HSE06, each moved as spin–orbit coupling moves r²SCAN's. The code is our DFT code, but for the crystal, the spin–orbit shifts and the glass's ε∞, which are VASP's.", "check_against_measurements": {"summary": "This method failed its check, against 20 barriers for holes by photoemission on MoS₂ and WS₂ of one or more layers. A change of insulator was 1.31 eV off (root mean square), where 0.5 was allowed and predicting no change gives 1.28. The values were 1.0 eV off, and the worst, one each of TiO₂ and ZnO, 2.5 eV. Three changes of channel on silica were 0.95 eV off, against 0.57. Six conduction edges by internal photoemission were from 0.4 eV too low to 1.4 eV too high. These figures are from before hydrogen was tethered to the anions in the melt. The channel's gap, which the barrier for electrons subtracts, is unchecked, as are the density, the permittivity and the bonds.", "properties": {}}, "caveats": ["The barriers rest on the dipoles of the film's faces, which the potential and the assumed amount of hydrogen set, and the standard errors leave that out. The potential feels no long-range field, and nothing keeps a film unpolarised. So a stack's barriers are for the film's middle, between faces whose own can differ by 2 eV. An insulator that is grown on a sheet may meet it quite differently, and its screening of the sheet's gap isn't included.", "A stack has a gap if r²SCAN gives it over 0.3 eV at its one k-point. The others are averaged in, and the mean is unsound if they are the majority.", "By our own rule, a cell is partly crystallised if its cations' strongest Bragg peak is over half a perfect crystal's. Glassy ones have 0.15 to 0.4 of it, and some lie between.", "The hybrid's gaps of these glasses can miss those of real films by about 2 eV either way. Silica's is 9.9 eV against a measured 8.9 (Afanas'ev and Stesmans, 2000).", "The quick quench leaves defects in some films, such as molecules of water, or silicon with under four anions."], "this_stack": {"electron_barrier_ev": 1.018, "hole_barrier_ev": 2.439, "r2scan_gap_at_one_k_point_ev": 2.141}, "mean_of_all_stacks": {"electron_barrier_ev": 1.201, "hole_barrier_ev": 2.256, "percent_with_a_gap": 100.0}, "partly_crystallised": false, "strongest_bragg_peak_of_the_cations": 0.268, "closest_pair_across_without_hydrogen": {"atoms": "S–O", "angstrom": 3.23}, "hydrogens_on_no_anion": 0, "oxygens_with_two_or_more_hydrogens": 1, "quench_ps": 14.1, "structure_from_learned_potential": {"lattice_angstrom": [[11.0, 0.0, 0.0], [-5.5, 9.526, 0.0], [0.0, 0.0, 25.158]], "sites_fractional": [["Mo", 0.1667, 0.6655, 0.0531], ["S", 0.8326, 0.3305, 0.9916], ["S", 0.8333, 0.332, 0.1148], ["Mo", 0.3331, 0.9984, 0.0532], ["S", 0.0007, 0.6663, 0.9913], ["S", 0.0001, 0.6658, 0.1148], ["Mo", 0.1656, 0.1648, 0.0527], ["S", 0.8343, 0.833, 0.9911], ["S", 0.8334, 0.8325, 0.1146], ["Mo", 0.3326, 0.4987, 0.0525], ["S", 0.9997, 0.1652, 0.9908], ["S", 0.9998, 0.1655, 0.1147], ["Mo", 0.5001, 0.8328, 0.0528], ["S", 0.1657, 0.4987, 0.9911], ["S", 0.1665, 0.4989, 0.1147], ["Mo", 0.4989, 0.3308, 0.0526], ["S", 0.1668, 0.9985, 0.9913], ["S", 0.1666, 0.9992, 0.1148], ["Mo", 0.6671, 0.6656, 0.0525], ["S", 0.3324, 0.3313, 0.9907], ["S", 0.3321, 0.3323, 0.1141], ["Mo", 0.8335, 0.9993, 0.0529], ["S", 0.5002, 0.6662, 0.9908], ["S", 0.5004, 0.6662, 0.1139], ["Mo", 0.666, 0.1648, 0.0531], ["S", 0.3332, 0.8324, 0.9913], ["S", 0.3336, 0.8322, 0.1148], ["Mo", 0.834, 0.4985, 0.0528], ["S", 0.4993, 0.1642, 0.9911], ["S", 0.4996, 0.1656, 0.1148], ["Mo", 0.0004, 0.8323, 0.0531], ["S", 0.6667, 0.4982, 0.9909], ["S", 0.6663, 0.4978, 0.114], ["Mo", 0.9998, 0.3314, 0.053], ["S", 0.6668, 0.9991, 0.9912], ["S", 0.6666, 0.999, 0.1148], ["O", 0.4451, 0.3174, 0.2263], ["O", 0.3791, 0.2974, 0.5495], ["O", 0.0832, 0.646, 0.7209], ["Nb", 0.0028, 0.3227, 0.5999], ["Nb", 0.9977, 0.1029, 0.681], ["Nb", 0.3307, 0.7268, 0.447], ["Nb", 0.3643, 0.2205, 0.4016], ["O", 0.997, 0.2817, 0.473], ["O", 0.6824, 0.7754, 0.3912], ["Nb", 0.5707, 0.0573, 0.4661], ["O", 0.8949, 0.2228, 0.8468], ["O", 0.8247, 0.1852, 0.5712], ["O", 0.1048, 0.0109, 0.6491], ["Nb", 0.1148, 0.667, 0.304], ["O", 0.3273, 0.6555, 0.6855], ["Nb", 0.5682, 0.7931, 0.542], ["O", 0.8634, 0.7017, 0.7417], ["O", 0.0845, 0.4045, 0.7667], ["O", 0.5586, 0.9839, 0.5442], ["O", 0.5351, 0.3848, 0.4178], ["Mg", 0.2756, 0.4958, 0.7966], ["O", 0.0513, 0.077, 0.5307], ["O", 0.6388, 0.5856, 0.6505], ["Nb", 0.3649, 0.3046, 0.7263], ["O", 0.6583, 0.8198, 0.7362], ["O", 0.3817, 0.5044, 0.6196], ["O", 0.5401, 0.6129, 0.5366], ["Mg", 0.8325, 0.8575, 0.7777], ["O", 0.8621, 0.4459, 0.4503], ["O", 0.4405, 0.6077, 0.2346], ["Nb", 0.7644, 0.5576, 0.691], ["O", 0.5062, 0.7717, 0.6137], ["O", 0.345, 0.8229, 0.3811], ["Nb", 0.8804, 0.8878, 0.3783], ["O", 0.9381, 0.7249, 0.6423], ["O", 0.6665, 0.1166, 0.7822], ["Nb", 0.395, 0.9841, 0.3373], ["O", 0.9306, 0.4708, 0.872], ["O", 0.8253, 0.393, 0.758], ["Nb", 0.5177, 0.437, 0.585], ["Mg", 0.8037, 0.5951, 0.2727], ["Nb", 0.6878, 0.0002, 0.7162], ["O", 0.2295, 0.9043, 0.7238], ["O", 0.6631, 0.6035, 0.2293], ["Mg", 0.5131, 0.6513, 0.6867], ["Nb", 0.076, 0.9639, 0.4835], ["Nb", 0.0298, 0.189, 0.8118], ["O", 0.76, 0.877, 0.5326], ["O", 0.6074, 0.3129, 0.609], ["O", 0.96, 0.0073, 0.8323], ["O", 0.3548, 0.9143, 0.4799], ["O", 0.2073, 0.9704, 0.5463], ["Mg", 0.7611, 0.6939, 0.514], ["O", 0.852, 0.468, 0.6598], ["Nb", 0.3254, 0.8995, 0.5584], ["Nb", 0.0039, 0.4486, 0.4878], ["O", 0.9365, 0.4526, 0.5556], ["Mg", 0.8755, 0.0801, 0.5087], ["O", 0.6423, 0.3353, 0.8447], ["O", 0.2771, 0.3644, 0.2876], ["O", 0.468, 0.5472, 0.3449], ["O", 0.6686, 0.1237, 0.6631], ["O", 0.6107, 0.4169, 0.7317], ["Nb", 0.228, 0.4368, 0.3484], ["Nb", 0.6468, 0.5864, 0.3761], ["O", 0.0257, 0.6255, 0.3654], ["O", 0.0971, 0.5023, 0.6409], ["O", 0.7527, 0.6103, 0.4401], ["O", 0.6298, 0.4672, 0.3132], ["Nb", 0.2915, 0.6032, 0.6052], ["O", 0.9512, 0.2719, 0.6749], ["O", 0.7426, 0.0918, 0.4442], ["O", 0.8141, 0.9918, 0.6585], ["Mg", 0.2104, 0.1383, 0.5855], ["O", 0.4874, 0.9206, 0.7229], ["O", 0.2051, 0.749, 0.6034], ["O", 0.3092, 0.6915, 0.795], ["Mg", 0.6758, 0.4092, 0.4752], ["O", 0.9869, 0.9554, 0.7314], ["O", 0.3482, 0.1297, 0.3343], ["O", 0.3868, 0.2901, 0.6565], ["Mg", 0.9317, 0.1734, 0.4023], ["Nb", 0.9874, 0.4455, 0.7181], ["O", 0.293, 0.5608, 0.4146], ["O", 0.2661, 0.0975, 0.4545], ["O", 0.9102, 0.0373, 0.3408], ["O", 0.1649, 0.4493, 0.5553], ["O", 0.2373, 0.867, 0.2942], ["O", 0.0394, 0.8734, 0.4065], ["O", 0.8769, 0.0997, 0.7489], ["O", 0.9666, 0.7755, 0.5038], ["Nb", 0.3015, 0.7711, 0.7335], ["Nb", 0.6261, 0.1621, 0.5959], ["Nb", 0.6217, 0.276, 0.7803], ["O", 0.6109, 0.2155, 0.506], ["Mg", 0.9982, 0.6074, 0.607], ["Mg", 0.9653, 0.67, 0.4328], ["O", 0.8264, 0.7101, 0.3362], ["O", 0.4106, 0.4883, 0.7446], ["O", 0.4261, 0.0399, 0.6087], ["Nb", 0.476, 0.4729, 0.2699], ["O", 0.1994, 0.3169, 0.8392], ["O", 0.9766, 0.6061, 0.2542], ["O", 0.2261, 0.5805, 0.3012], ["O", 0.0435, 0.3425, 0.3597], ["O", 0.6816, 0.5022, 0.5428], ["O", 0.5275, 0.8256, 0.4639], ["O", 0.4969, 0.0984, 0.4028], ["O", 0.9333, 0.0053, 0.4439], ["O", 0.4212, 0.1924, 0.7676], ["O", 0.2482, 0.2908, 0.3914], ["O", 0.1316, 0.6432, 0.4686], ["O", 0.5481, 0.0205, 0.2947], ["O", 0.3448, 0.7111, 0.5342], ["Nb", 0.0522, 0.8497, 0.6956], ["O", 0.0961, 0.2204, 0.6168], ["O", 0.1614, 0.2187, 0.7358], ["H", 0.6586, 0.6644, 0.203], ["H", 0.3582, 0.2302, 0.2297], ["H", 0.351, 0.5982, 0.2449], ["H", 0.5924, 0.9664, 0.2865], ["H", 0.8344, 0.4456, 0.8635], ["H", 0.7487, 0.151, 0.8069], ["H", 0.9348, 0.4783, 0.9102], ["H", 0.9164, 0.3197, 0.8566]]}, "structure_after_r2scan": {"lattice_angstrom": [[11.0, 0.0, 0.0], [-5.5, 9.526, 0.0], [0.0, 0.0, 25.158]], "sites_fractional": [["Mo", 0.1616, 0.6573, 0.0343], ["S", 0.8264, 0.323, 0.9725], ["S", 0.8276, 0.3236, 0.0963], ["Mo", 0.3276, 0.9906, 0.0341], ["S", 0.9948, 0.6582, 0.9729], ["S", 0.9946, 0.6577, 0.0964], ["Mo", 0.1614, 0.1577, 0.0337], ["S", 0.828, 0.8243, 0.9718], ["S", 0.8275, 0.8242, 0.0961], ["Mo", 0.3278, 0.4904, 0.0337], ["S", 0.9946, 0.1576, 0.9717], ["S", 0.9946, 0.1575, 0.0959], ["Mo", 0.4946, 0.824, 0.0339], ["S", 0.1609, 0.4907, 0.9717], ["S", 0.1614, 0.4902, 0.096], ["Mo", 0.4943, 0.324, 0.0339], ["S", 0.1612, 0.9909, 0.9718], ["S", 0.1613, 0.9915, 0.0961], ["Mo", 0.6613, 0.6572, 0.0339], ["S", 0.3281, 0.3239, 0.9715], ["S", 0.3278, 0.3243, 0.0959], ["Mo", 0.8278, 0.991, 0.0338], ["S", 0.4948, 0.6573, 0.9716], ["S", 0.4943, 0.6569, 0.0958], ["Mo", 0.6605, 0.1569, 0.0342], ["S", 0.3277, 0.8239, 0.972], ["S", 0.3283, 0.8241, 0.0962], ["Mo", 0.8274, 0.4903, 0.0344], ["S", 0.4942, 0.1569, 0.9719], ["S", 0.494, 0.1574, 0.0962], ["Mo", 0.9946, 0.8249, 0.0342], ["S", 0.6616, 0.4907, 0.9719], ["S", 0.6605, 0.4903, 0.0961], ["Mo", 0.9942, 0.3238, 0.0339], ["S", 0.6611, 0.991, 0.9718], ["S", 0.661, 0.9903, 0.096], ["O", 0.4412, 0.309, 0.2317], ["O", 0.3805, 0.3019, 0.5562], ["O", 0.0769, 0.6476, 0.7245], ["Nb", 0.0013, 0.3215, 0.6063], ["Nb", 0.9924, 0.0984, 0.6876], ["Nb", 0.3381, 0.7331, 0.4525], ["Nb", 0.373, 0.225, 0.4083], ["O", 0.0021, 0.2824, 0.4784], ["O", 0.682, 0.7723, 0.3974], ["Nb", 0.5748, 0.061, 0.4733], ["O", 0.8882, 0.2267, 0.8512], ["O", 0.8239, 0.1851, 0.578], ["O", 0.0946, 0.0042, 0.6549], ["Nb", 0.1302, 0.6779, 0.3091], ["O", 0.3223, 0.6571, 0.691], ["Nb", 0.5726, 0.7991, 0.5508], ["O", 0.8537, 0.6929, 0.7472], ["O", 0.0735, 0.4031, 0.7721], ["O", 0.5577, 0.9868, 0.5522], ["O", 0.5452, 0.3896, 0.4243], ["Mg", 0.2674, 0.4988, 0.8015], ["O", 0.0562, 0.0816, 0.536], ["O", 0.6339, 0.5775, 0.658], ["Nb", 0.3567, 0.3011, 0.7331], ["O", 0.6539, 0.8206, 0.743], ["O", 0.382, 0.5063, 0.6263], ["O", 0.5415, 0.618, 0.5424], ["Mg", 0.8258, 0.8535, 0.7862], ["O", 0.8726, 0.4503, 0.4549], ["O", 0.454, 0.608, 0.239], ["Nb", 0.7586, 0.5442, 0.6979], ["O", 0.5089, 0.7744, 0.622], ["O", 0.3579, 0.8327, 0.3869], ["Nb", 0.8808, 0.8863, 0.385], ["O", 0.9295, 0.7189, 0.6481], ["O", 0.6655, 0.1214, 0.7876], ["Nb", 0.4101, 0.9948, 0.3432], ["O", 0.9363, 0.4891, 0.8613], ["O", 0.8129, 0.404, 0.7569], ["Nb", 0.5201, 0.4438, 0.5902], ["Mg", 0.8108, 0.5951, 0.2777], ["Nb", 0.6842, 0.0007, 0.7228], ["O", 0.2231, 0.9052, 0.7296], ["O", 0.6687, 0.5881, 0.2306], ["Mg", 0.5088, 0.6479, 0.6933], ["Nb", 0.081, 0.967, 0.4894], ["Nb", 0.0256, 0.192, 0.8171], ["O", 0.7637, 0.8815, 0.5408], ["O", 0.6019, 0.3156, 0.6151], ["O", 0.9569, 0.011, 0.8378], ["O", 0.3575, 0.9177, 0.4862], ["O", 0.2117, 0.9753, 0.5526], ["Mg", 0.7667, 0.7006, 0.519], ["O", 0.8499, 0.4642, 0.6611], ["Nb", 0.327, 0.9015, 0.5649], ["Nb", 0.0136, 0.4513, 0.493], ["O", 0.938, 0.4509, 0.5596], ["Mg", 0.8801, 0.0824, 0.5149], ["O", 0.6444, 0.3427, 0.8483], ["O", 0.2825, 0.3667, 0.2927], ["O", 0.4744, 0.5448, 0.3495], ["O", 0.6668, 0.1285, 0.6701], ["O", 0.5913, 0.405, 0.7352], ["Nb", 0.2366, 0.4415, 0.3534], ["Nb", 0.652, 0.5857, 0.3814], ["O", 0.0443, 0.6393, 0.3712], ["O", 0.0955, 0.5029, 0.6462], ["O", 0.7635, 0.6176, 0.4454], ["O", 0.6365, 0.4664, 0.3182], ["Nb", 0.2901, 0.6036, 0.6112], ["O", 0.9479, 0.2722, 0.6808], ["O", 0.7467, 0.0965, 0.4511], ["O", 0.8082, 0.9914, 0.6643], ["Mg", 0.2122, 0.1401, 0.5936], ["O", 0.4836, 0.9236, 0.7291], ["O", 0.2036, 0.7505, 0.6093], ["O", 0.3002, 0.6943, 0.8002], ["Mg", 0.6872, 0.4147, 0.4819], ["O", 0.9757, 0.9474, 0.7373], ["O", 0.357, 0.1357, 0.3406], ["O", 0.3678, 0.2774, 0.6635], ["Mg", 0.9344, 0.1747, 0.4079], ["Nb", 0.9823, 0.4474, 0.7221], ["O", 0.3014, 0.5675, 0.4202], ["O", 0.2709, 0.1, 0.4602], ["O", 0.9102, 0.0363, 0.3478], ["O", 0.166, 0.4504, 0.5611], ["O", 0.2567, 0.8774, 0.2987], ["O", 0.0431, 0.8759, 0.4134], ["O", 0.8723, 0.0991, 0.7547], ["O", 0.973, 0.7786, 0.5111], ["Nb", 0.2974, 0.7753, 0.7386], ["Nb", 0.6241, 0.1654, 0.603], ["Nb", 0.6103, 0.2722, 0.7854], ["O", 0.6165, 0.2195, 0.5137], ["Mg", 0.994, 0.6085, 0.6098], ["Mg", 0.9736, 0.6736, 0.4384], ["O", 0.8309, 0.7115, 0.3415], ["O", 0.3994, 0.4855, 0.7492], ["O", 0.4249, 0.0411, 0.6163], ["Nb", 0.482, 0.4683, 0.2743], ["O", 0.1945, 0.3221, 0.8447], ["O", 0.99, 0.6158, 0.2607], ["O", 0.238, 0.5869, 0.3069], ["O", 0.0523, 0.345, 0.3662], ["O", 0.686, 0.5091, 0.5483], ["O", 0.5337, 0.8334, 0.4719], ["O", 0.5043, 0.1069, 0.4104], ["O", 0.9305, 0.0009, 0.4509], ["O", 0.4102, 0.1899, 0.7777], ["O", 0.26, 0.2979, 0.3974], ["O", 0.1405, 0.6482, 0.4752], ["O", 0.5689, 0.0433, 0.3021], ["O", 0.3483, 0.7149, 0.5417], ["Nb", 0.0422, 0.8418, 0.7016], ["O", 0.0915, 0.2171, 0.6228], ["O", 0.151, 0.2138, 0.7429], ["H", 0.6621, 0.6422, 0.202], ["H", 0.3584, 0.2197, 0.2383], ["H", 0.367, 0.6031, 0.2502], ["H", 0.6152, 0.9933, 0.2903], ["H", 0.8365, 0.4592, 0.861], ["H", 0.7473, 0.1552, 0.813], ["H", 0.9703, 0.5352, 0.8951], ["H", 0.9137, 0.3261, 0.8575]]}, "definitions": "The barrier for holes is the channel's valence edge less the insulator's, and that for electrons is the insulator's conduction edge less the channel's. By our own rule, the glass's valence edge passes over one filled level for every 20 anions, which in oxides usually puts it 0.2 to 0.7 eV under the highest, and with nitrogen can put it further. Its conduction edge passes over up to as many empty levels that are spread over fewer than ten atoms.", "run_times": ["r²SCAN and HSE06 on the channel in our DFT code, 2 runs (3 to 12 atoms): 8 to 30 s each on 16 vCPUs (AMD EPYC, Intel Xeon).", "melt, quench and vibrations of the glass with PET-MAD, 6 runs (104 atoms): 2,151 to 2,569 s each on 4 vCPUs (AMD EPYC).", "r²SCAN relaxation of the glass in our DFT code, 6 runs (104 atoms): 253 to 961 s each on 16 vCPUs (AMD EPYC, Intel Xeon).", "levels of the glass in our DFT code, once with HSE06 and twice with dielectric-dependent PBE0, 6 runs (104 atoms): 271 to 392 s each on 16 vCPUs (AMD EPYC).", "melt and quench of the film with PET-MAD, 16 runs (125 atoms): 2,096 to 6,480 s each on 4 vCPUs (AMD EPYC).", "relaxation of the sheet on the film with PET-MAD and D3, 16 runs (161 atoms): 483 to 1,402 s each on 4 vCPUs (AMD EPYC).", "r²SCAN+rVV10 relaxation of the stack in our DFT code, 16 runs (161 atoms): 61 to 208 s each on 16 vCPUs (AMD EPYC, Intel Xeon)."]}